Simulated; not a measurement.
{"material": "GaN with Sc on 37.5% of the cation sites, stress-free", "wanted": "its permittivity, stiffness and piezoelectric constants", "series": ["GaN with n Sc on cation sites, in a cell of 48 formula units, stress-free: the number n changes"], "method": "Plane-wave PAW DFT in our DFT code, at 0 K, in a neutral periodic cell of 48 formula units, Ga30Sc18N48, with a smooth cutoff centred at 570 eV (510 in HSE06). Structures were searched with the learned potential PET-MAD, and relaxed on the forces of r²SCAN+rVV10. The cations are in one fixed quasi-random arrangement. The cell's a and c are relaxed, and it keeps its hexagonal shape. Values in r²SCAN, PBEsol, LDA and HSE06 are each relaxed again in that functional, on its own lattice. Gaps are between the last filled and the first empty level on four k-points that include Γ, after a search for lower electronic states. Optical permittivities and Born charges are by perturbation theory, on k-points that our DFT code refines. The ions' harmonic response, the stiffness and the Berry phases are by finite differences on a shifted 2×2×2 k-mesh, and in HSE06 on those four points.", "definitions": "Permittivities are relative and at fixed strain, stiffnesses are at fixed field, and piezoelectric constants are the proper ones. All are those of one domain, with no part from moving walls, hopping defects or a change of phase. Axis 3 is c, from a cation to the anion that it bonds along c, and the tensors are averaged about it. d33f = e33/C33 and e31f = e31 − e33·C13/C33 are a clamped film's, kt² = e33²/(e33² + ε₀·ε33·C33), and the sound speed is the longitudinal one at open circuit. The effective polar frequency is that at which one vibration with all the Born charges' strength would give the ions' part of the permittivity. The shifts are means along axis 3, for a field or a strain along it, and linearity is tested only there. Coordinations are Hoppe's effective ones.", "known_errors": ["Mean errors of r²SCAN+rVV10 against measurements at room temperature, with marks that were set beforehand: undoped wurtzites' stiffness, 5% on 15 values (mark 10%); undoped wurtzites' piezoelectric constants, 17% on 6 values (mark 20%); undoped wurtzites' static permittivity, 8% on 5 values (mark 15%); d33 in wurtzite alloys other than AlScN, 57% on 4 values (mark 30%), which misses; their gain in d33, 37% on 6 changes with doping (mark 50%); wurtzites' optical permittivity, 12% on 11 values (mark 10%) and 37% on 5 changes with doping (mark 50%), which misses.", "For GaN alone, the sizes were off by these amounts: static permittivity +0 to +1% (2 values); stiffness −2 to +5% (5 values); optical permittivity +1% (1 value).", "Most alloys' measured values are films' or resonators', and laboratories differ by up to about half, so that error may not all be the method's. Strained films, GaN's piezoelectric constants and hosts other than AlN, GaN and ZnO weren't checked against measurements.", "Against denser k-meshes, in three alloys, the semilocal permittivities, stiffnesses and e33 moved by 0.2% at most, and the shears' e by under 2%.", "In 8 polar cells VASP, along our DFT code's patterns of shifts, differed on average by 12.6% in the ions' part of ε33, 1.2% in e33 and 0.3% in C33.", "In 12 nitride alloys, the standard deviation between two or three quasi-random arrangements was 0 to 8% in e33, 1 to 12% in d33f and 0 to 5% in ε33."], "phases": {"wurtzite": {"static_permittivity_33": {"r²SCAN+rVV10": 13.47, "r²SCAN": 13.48, "PBEsol": 14.24, "LDA": 13.9, "HSE06": 12.99}, "static_permittivity_11": {"r²SCAN+rVV10": 10.75, "r²SCAN": 10.82, "PBEsol": 11.37, "LDA": 11.07, "HSE06": 10.38}, "optical_permittivity_33": {"r²SCAN+rVV10": 5.97, "r²SCAN": 5.95, "PBEsol": 6.52, "LDA": 6.43, "HSE06": 5.55}, "optical_permittivity_11": {"r²SCAN+rVV10": 5.79, "r²SCAN": 5.77, "PBEsol": 6.28, "LDA": 6.21, "HSE06": 5.39}, "e33_C_per_m2": {"r²SCAN+rVV10": 1.85, "r²SCAN": 1.72, "PBEsol": 1.82, "LDA": 1.94, "HSE06": 1.74}, "e31_C_per_m2": {"r²SCAN+rVV10": -0.57, "r²SCAN": -0.52, "PBEsol": -0.55, "LDA": -0.59, "HSE06": -0.53}, "e15_C_per_m2": {"r²SCAN+rVV10": -0.25, "r²SCAN": -0.23, "PBEsol": -0.25, "LDA": -0.27, "HSE06": -0.23}, "d33_pm_per_V": {"r²SCAN+rVV10": 15.7, "r²SCAN": 13.9, "PBEsol": 16.4, "LDA": 17.7, "HSE06": 13.6}, "d31_pm_per_V": {"r²SCAN+rVV10": -6.1, "r²SCAN": -5.4, "PBEsol": -6.4, "LDA": -6.9, "HSE06": -5.2}, "d15_pm_per_V": {"r²SCAN+rVV10": -3.3, "r²SCAN": -3.0, "PBEsol": -3.5, "LDA": -3.6, "HSE06": -2.9}, "d33f_pm_per_V": {"r²SCAN+rVV10": 8.51, "r²SCAN": 7.83, "PBEsol": 8.8, "LDA": 9.1, "HSE06": 7.76}, "e31f_C_per_m2": {"r²SCAN+rVV10": -1.66, "r²SCAN": -1.49, "PBEsol": -1.63, "LDA": -1.81, "HSE06": -1.5}, "thickness_coupling_kt2_percent": {"r²SCAN+rVV10": 11.7, "r²SCAN": 10.2, "PBEsol": 11.2, "LDA": 12.6, "HSE06": 10.5}, "C33_GPa": {"r²SCAN+rVV10": 217, "r²SCAN": 220, "PBEsol": 206, "LDA": 213, "HSE06": 224}, "C11_GPa": {"r²SCAN+rVV10": 280, "r²SCAN": 278, "PBEsol": 267, "LDA": 283, "HSE06": 286}, "C12_GPa": {"r²SCAN+rVV10": 142, "r²SCAN": 137, "PBEsol": 136, "LDA": 147, "HSE06": 138}, "C13_GPa": {"r²SCAN+rVV10": 128, "r²SCAN": 124, "PBEsol": 123, "LDA": 133, "HSE06": 125}, "C44_GPa": {"r²SCAN+rVV10": 76, "r²SCAN": 76, "PBEsol": 71, "LDA": 74, "HSE06": 80}, "sound_speed_along_c_km_per_s": {"r²SCAN+rVV10": 7.01, "r²SCAN": 7.02, "PBEsol": 6.81, "LDA": 6.89, "HSE06": 7.09}, "gap_eV": {"r²SCAN+rVV10": 2.97, "r²SCAN": 2.98, "PBEsol": 2.53, "LDA": 2.72, "HSE06": 3.76}, "lattice_constants_A": {"r²SCAN+rVV10": [3.315, 5.191], "r²SCAN": [3.32, 5.211], "PBEsol": [3.314, 5.191], "LDA": [3.285, 5.139], "HSE06": [3.318, 5.206]}, "what_explains_them_in_r²SCAN+rVV10": {"c_over_a": 1.566, "mean_u": 0.3877, "least_and_most_buckling_of_a_column_A": [0.46, 0.65], "volume_per_cation_site_A3": 24.7, "density_g_per_cm3": 5.005, "by_element": {"Ga": {"coordination": 4.0, "bond_A": 1.962, "bader_charge_e": 1.64, "born_charge_11_33_e": [2.73, 2.82], "shift_against_N_pm_per_MV_per_cm": 0.29, "shift_against_N_pm_per_percent_of_strain": 0.86}, "Sc": {"coordination": 4.0, "bond_A": 2.077, "bader_charge_e": 1.89, "born_charge_11_33_e": [3.03, 3.29], "shift_against_N_pm_per_MV_per_cm": 0.42, "shift_against_N_pm_per_percent_of_strain": 2.22}, "N": {"coordination": 3.9, "bond_A": 1.997, "bader_charge_e": -1.73, "born_charge_11_33_e": [-2.84, -3.0]}}, "largest_shear_stress_that_the_held_shape_leaves_GPa": 0.4, "effective_polar_frequency_11_33_per_cm": [539, 463], "ions'_part_of_the_permittivity_33": {"linear": 7.5, "between fields of ±1 MV/cm": 7.5}, "with_the_ions_clamped": {"e33_C_per_m2": -0.88, "C33_GPa": 347}, "ions'_part_of_e33_C_per_m2": {"linear": 2.72, "between strains of ±0.5%": 2.72}}}}, "changes": {"from": "GaN, stress-free", "the wurtzite phase's static permittivity along c": {"r²SCAN+rVV10": 2.93, "r²SCAN": 2.85, "PBEsol": 3.05, "LDA": 3.2, "HSE06": 2.71, "methods_agree_on_the_sign": "yes"}, "the wurtzite phase's e33, in C/m²": {"r²SCAN+rVV10": 1.06, "r²SCAN": 0.99, "PBEsol": 1.07, "LDA": 1.13, "HSE06": 0.97, "methods_agree_on_the_sign": "yes"}, "the wurtzite phase's d33 with its plane clamped, in pm/V": {"r²SCAN+rVV10": 6.55, "r²SCAN": 6.01, "PBEsol": 6.84, "LDA": 7.12, "HSE06": 5.84, "methods_agree_on_the_sign": "yes"}, "the wurtzite phase's thickness coupling kt², in %": {"r²SCAN+rVV10": 10.1, "r²SCAN": 8.8, "PBEsol": 9.7, "LDA": 10.9, "HSE06": 8.9, "methods_agree_on_the_sign": "yes"}, "the wurtzite phase's C33, in GPa": {"r²SCAN+rVV10": -187, "r²SCAN": -179, "PBEsol": -176, "LDA": -196, "HSE06": -177, "methods_agree_on_the_sign": "yes"}}, "r²SCAN+rVV10_structure_of_the_wurtzite_phase": {"cell_A": [[9.944, 0.0, 0.0], [0.0, 11.483, 0.0], [0.0, 0.0, 10.382]], "fractional_positions": {"Ga": "0.9987 0.0052 0.9981; 0.1699 0.2468 0.9984; 0.9943 0.0039 0.5046; 0.1559 0.2535 0.5044; 0.9958 0.1691 0.7534; 0.1644 0.4149 0.7535; 0.9946 0.6686 0.2556; 0.1592 0.9186 0.2541; 0.9936 0.4960 0.5069; 0.9966 0.6680 0.7468; 0.1620 0.9194 0.7500; 0.3354 0.1694 0.2592; 0.5056 0.4089 0.2577; 0.5094 0.2491 0.5018; 0.3389 0.4960 0.0065; 0.5017 0.7485 0.0018; 0.5073 0.9229 0.2544; 0.5025 0.9135 0.7498; 0.8301 0.2492 0.9990; 0.6674 0.1631 0.2563; 0.6732 0.0018 0.5038; 0.8338 0.2493 0.5060; 0.6726 0.1649 0.7495; 0.8324 0.4150 0.7517; 0.6608 0.4979 0.9994; 0.8349 0.9163 0.2552; 0.6773 0.4996 0.5043; 0.8326 0.7492 0.5040; 0.6720 0.6678 0.7542; 0.8373 0.9199 0.7479", "Sc": "0.9986 0.1613 0.2467; 0.1636 0.4134 0.2416; 0.9975 0.4975 0.9874; 0.1596 0.7548 0.0007; 0.1583 0.7517 0.4951; 0.3315 0.0002 0.0049; 0.5009 0.2534 0.0015; 0.3332 0.0027 0.4859; 0.3307 0.1644 0.7387; 0.5052 0.4178 0.7417; 0.3356 0.6689 0.2399; 0.3305 0.4941 0.4911; 0.5089 0.7515 0.4993; 0.3325 0.6661 0.7551; 0.6697 0.0006 0.9958; 0.8293 0.4149 0.2486; 0.8340 0.7542 0.9937; 0.6702 0.6663 0.2446", "N": "0.9973 0.9912 0.1865; 0.1751 0.2403 0.1867; 0.9956 0.1665 0.4480; 0.1499 0.4127 0.4417; 0.9993 0.0050 0.6925; 0.1527 0.2547 0.6926; 0.9993 0.1716 0.9446; 0.1780 0.4110 0.9459; 0.9958 0.5101 0.1862; 0.1565 0.7549 0.2041; 0.9871 0.6580 0.4452; 0.1512 0.9248 0.4401; 0.9987 0.4997 0.7002; 0.1582 0.7545 0.6990; 0.9982 0.6665 0.9324; 0.1579 0.9260 0.9380; 0.3334 0.0014 0.2129; 0.5021 0.2442 0.2046; 0.3315 0.1832 0.4514; 0.5163 0.4127 0.4485; 0.3335 0.9875 0.6899; 0.5120 0.2433 0.6901; 0.3304 0.1682 0.9382; 0.4986 0.4237 0.9405; 0.3449 0.4905 0.1995; 0.5045 0.7640 0.1917; 0.3346 0.6685 0.4422; 0.5148 0.9237 0.4411; 0.3234 0.4954 0.6904; 0.5102 0.7493 0.6989; 0.3359 0.6623 0.9617; 0.4990 0.9078 0.9382; 0.6713 0.0013 0.1978; 0.8243 0.2438 0.1867; 0.6723 0.1652 0.4455; 0.8344 0.4117 0.4507; 0.6694 0.9993 0.6944; 0.8334 0.2502 0.6945; 0.6721 0.1705 0.9360; 0.8200 0.4110 0.9409; 0.6561 0.4937 0.1869; 0.8409 0.7567 0.1936; 0.6781 0.6603 0.4437; 0.8346 0.9159 0.4459; 0.6806 0.5075 0.6919; 0.8337 0.7537 0.6952; 0.6606 0.6614 0.9452; 0.8432 0.9249 0.9336"}}, "run_times": ["one phase's search with PET-MAD, and its r²SCAN+rVV10 relaxations in our DFT code (96 atoms): 133 s on 4 vCPUs (AMD EPYC).", "one phase's search with PET-MAD, and its r²SCAN+rVV10 relaxations in our DFT code (96 atoms): 130 s on 8 vCPUs (AMD EPYC).", "r²SCAN+rVV10 relaxations and responses to fields and strains, for 1 phase, in our DFT code (96 atoms): 125 s on one H200.", "the phases relaxed again in r²SCAN, in our DFT code, with steps from PET-MAD (96 atoms): 78 s on 4 vCPUs (AMD EPYC).", "r²SCAN relaxations and responses to fields and strains, for 1 phase, in our DFT code (96 atoms): 85 s on one H200.", "the phases relaxed again in PBEsol, in our DFT code, with steps from PET-MAD (96 atoms): 62 s on 4 vCPUs (AMD EPYC).", "PBEsol relaxations and responses to fields and strains, for 1 phase, in our DFT code (96 atoms): 73 s on one H200.", "the phases relaxed again in LDA, in our DFT code, with steps from PET-MAD (96 atoms): 52 s on 4 vCPUs (AMD EPYC).", "LDA relaxations and responses to fields and strains, for 1 phase, in our DFT code (96 atoms): 62 s on one H200.", "HSE06 relaxations and responses to fields and strains, for 1 phase, in our DFT code (96 atoms): 206 s on one H200."]}